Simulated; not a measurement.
{"formula": "LiHgO", "space_group": "C2/m", "property": "relaxed structure and formation energy", "method": {"name": "r²SCAN+rVV10", "program": "dft", "known_error": "On layered crystals in our tests, it missed measured formation enthalpies by 0.08 eV per atom and volumes by 1.9% on average. Its competing phases and elements may have used any of our builds. Put on one zero, their energies agreed within 0.13 meV per atom in nine of ten, but about one magnetic run in fifty ended in another state."}, "notes": ["A learned potential took the relaxation's first steps, and DFT finished it. No distortion of lower symmetry was looked for, except any that an order of spins or orbitals brings, so the crystal may be unstable against one.", "The values with spin–orbit coupling rest on a further run, with no atom moved. All the others leave it out.", "The hull is built from a list of measured and predicted phases of these elements, in the same method. Most of those were relaxed by a learned potential and then loosely by DFT, which in a few left the potential's cell as it was.", "The formation energy is relative to bcc Li, solid Hg and O₂ molecules.", "The gap in r²SCAN+rVV10 is typically 20 to 30% too narrow, by our tests."], "caution": "Some of these results are doubtful; see the notes after them.", "values": {"formation_energy_eV_per_atom": -1.117, "energy_above_hull_meV_per_atom": 124, "cohesive_energy_eV_per_atom": 2.85, "band_gap_eV": 1.77, "gap_is_direct": false, "least_direct_gap_eV": 2.26, "density_g_per_cm3": 8.74, "volume_Å3_per_atom": 14.16, "magnetic_order": "none", "formation_energy_with_spin_orbit_eV_per_atom": -1.124, "band_gap_with_spin_orbit_eV": 1.76, "least_direct_gap_with_spin_orbit_eV": 2.22, "dimensions_of_bonding": 2, "is_polar": false, "nearest_neighbours_Å": {"Li–O": 1.89, "Hg–O": 2.08}, "neighbours": {"Li": "3 O (2 at 1.89 and 1 at 1.91 Å) [LiO₃, with angles of 104 and 122°]", "Hg": "3 O (1 at 2.08 and 2 at 2.77 Å) and 1 Hg at 2.59 Å [HgO₃, with angles of 73 and 86°]", "O": "3 Li (2 at 1.89 and 1 at 1.91 Å) and 3 Hg (1 at 2.08 and 2 at 2.77 Å)"}, "shortest_distances_of_other_pairs_Å": {"Li–Li": 2.35, "Li–Hg": 3.01}, "lowest_mixture_of_other_formulas": [{"formula": "Li2HgO2", "space_group": "I4/mmm", "share_of_atoms": 0.833, "formation_energy_eV_per_atom": -1.488, "structure_is_from": "our own calculations"}, {"formula": "Hg", "share_of_atoms": 0.167}], "energy_above_that_mixture_meV_per_atom": 124}, "structure": {"cell": {"a": 11.035, "b": 3.31, "c": 5.183, "beta": 116.11}, "sites": [["Li", "4i", 0.1739, 0, 0.4981], ["Hg", "4i", 0.4076, 0, 0.0895], ["O", "4i", 0.2874, 0, 0.3061]], "relaxed_in": "r²SCAN+rVV10", "before_relaxation": {"source": "a calculated one from the Open Quantum Materials Database", "space_group": "C2/m", "cell": {"a": 11.198, "b": 3.558, "c": 5.756, "beta": 99.44}, "sites": [["Li", "4i", 0.18, 0, 0.4542], ["Hg", "4i", 0.4513, 0, 0.1909], ["O", "4i", 0.3553, 0, 0.4729]]}}, "notes_on_the_results": {"notes": ["The crystal's relaxation moved far from the starting structure.", "Through its 3 O, Li shares edges with 2 Li and 1 Hg, and corners with 2 Li (Li–O–Li 122°) and 7 Hg. Through its 3 O, Hg shares edges with 1 Li and 2 Hg, and corners with 7 Li and 2 Hg (Hg–O–Hg 73°).", "The strongest bonds, judged by their lengths, form layers, and the shortest contact between those is Hg–O at 2.77 Å.", "Another structure of this formula, one from OQMD in space group P-1, lies 16 meV per atom above the crystal.", "No moments survive from a start with parallel spins.", "The band gap is indirect, from a point near k = (1, 0.37, 0) to the zone-boundary point k = (0, 0, 0.5). The least direct gap lies at a point near k = (0, 0.51, 0). Here k is in the reciprocal axes of the conventional cell."]}, "run_times": {"relaxation_and_ground_state": ["The learned potential PET-MAD, first guess at the structure, which DFT may not use (6 atoms): 9 s on 4 vCPUs (AMD EPYC).", "r²SCAN+rVV10 single point, 3 runs (6 atoms): from 6 s (64 k-points) to 11 s (480 k-points) on 4 vCPUs (Intel Xeon), summing to 25 s.", "r²SCAN+rVV10 relaxation, 2 runs (6 atoms): 11 s (120 k-points, 6 steps) and 28 s (80 k-points, 21 steps) on 4 vCPUs (Intel Xeon).", "r²SCAN+rVV10 single point with band energies, 2 runs (6 atoms, 120 k-points): 8 s (bands at 34 k-points) and 9 s (bands at 182 k-points) on 4 vCPUs (Intel Xeon).", "r²SCAN+rVV10+SOC single point with band energies (6 atoms, 64 k-points, bands at 13 k-points): 12 s on 4 vCPUs (Intel Xeon).", "Together these used 6.8 vCPU-minutes."]}}